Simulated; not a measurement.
{"formula": "BaSn2O3", "space_group": "Imma", "property": "Bader charges", "method": {"name": "r²SCAN, with Bader's analysis of the density", "program": "our DFT code", "known_error": "In our tests on over 100 crystals, our DFT code's and VASP's mean charges of an element differed by 0.01 e in the median, and by about 0.3 e at most, in perchlorates, where our DFT code's match a calculation with all the electrons."}, "notes": ["A Bader charge is not an oxidation state: in a salt it's usually smaller, and in an alloy it also counts how the atoms share the space.", "Our own script averages the atoms' charges, and gives any maximum of the density on a bond between two like atoms of a non-metal or metalloid to those atoms.", "The values leave out spin–orbit coupling."], "caution": "The crystal's structure or ground state is in some doubt; see the notes after the results.", "structure": {"cell": {"a": 6.203, "b": 8.119, "c": 10.253}, "sites": [["Ba", "4e", 0, 0.25, 0.0459], ["Sn", "8h", 0, 0.0013, 0.6543], ["O", "4e", 0, 0.25, 0.3143], ["O", "8f", 0.2789, 0, 0]], "relaxed_in": "r²SCAN", "starting_structure": "a calculated one from the Open Quantum Materials Database"}, "values": {"mean_charges_e": {"Ba": 1.61, "Sn": 1.25, "O": -1.37}, "mean_basin_volumes_Å3": {"Ba": 26.2, "Sn": 27.1, "O": 16.2}}, "ground_state": {"method": "r²SCAN", "program": "our DFT code", "energy_above_hull_meV_per_atom": 98, "magnetic_order": "none"}, "notes_on_the_results": {"notes": ["The remaining notes are on the crystal's structure and ground state.", "Another structure of this formula, one from OQMD in space group C2/c, lies 15 meV per atom below the crystal.", "At its size, the gap in r²SCAN is typically 20 to 40% too narrow, by our tests, and can be under half the real one."]}, "run_times": {"this_property": ["Our DFT code, r²SCAN single point with Bader charges (12 atoms, 144 k-points): 20 s on 4 vCPUs (AMD EPYC)."]}}